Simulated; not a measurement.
{"material": "amorphous SiO₂/largely crystalline HfO₂ with an oxide layer of 75% Ti and 25% Ho", "family": "dipole layers between amorphous silica and largely crystalline hafnia", "design": {"dopant": "Ho", "codopant": "Ti", "share": 75}, "added_cations_1e14_per_cm2": {"Ho": 1.81, "Ti": 5.44}, "method": "Learned potentials made this structure. NEP89 quenched the two films, and PET-MAD relaxed them, and then, with every mass set to 25 u, melted the middle of the stack at 5000 K, held it at 3200 K for 4.5 ps, cooled it to 1400 K in 9 ps and then to 100 K, and relaxed it. r²SCAN in our DFT code at 500 eV (PAW, Γ point, dipole correction) then relaxed it for up to 12 steps, towards 0.12 eV/Å. Atoms tagged 0 stayed where the potentials put them, and those tagged 2 moved as one body. The undoped stacks' and crystalline oxides' values were calculated beforehand in our DFT code, with the same PAW files. A threshold shift is the vacuum step of a blank, which is the same stack with a layer of HfO₂, less this stack's. The learned potential is poor for open 4f shells, so it melted Y in place of Ho, and only the DFT relaxation tells the two apart. There Ho is trivalent, with its 4f electrons held in the core, so their levels are left out of the gap.", "check_against_measurements": "This method missed its check: for six elements, differences between mean shifts were 0.32 V off, where 0.25 was allowed and predicting no change gives 0.44. That supports a large change's direction, and not its size. The other quantities are unchecked. No measured shift was compared for Ho. Measured with Ti alone, in other stacks: about +0.25 V for 1 nm of its oxide (Maeng et al., Applied Physics Letters 96, 082905, 2010).", "limits": "There is no silicon channel, gate metal or fixed charge, and the layer was put at the interface by hand. The potentials have no explicit long-range electrostatics. PET-MAD's energies favour large dipoles more than r²SCAN's do, so it probably exaggerates differences between layers. The slab's free faces can set its gap. The melt's height is fixed by an assumed volume for each oxide, which the added thickness mostly repeats.", "note": "This is one small glass. Its step scatters from glass to glass by 0.6 to 1.2 V, depending on the layer, so only the mean of many is a prediction. A state's shares are as our DFT code divides it among the atoms, and another division would give other shares.", "caution": "Some of these results are doubtful; see the notes after them.", "zero_of_the_shifts": "The blank only adds HfO₂ to HfO₂, which should shift nothing, yet its vacuum step lies 0.26 ± 0.05 V from that of the stack with no layer, for an unknown cause. So the zero of these shifts is unsure by about that much, and those from the blank were mostly more negative than the measured ones. This layer's mean shift is negative from the blank and positive from the stack with no layer, so the calculation doesn't show which way it moves a threshold.", "threshold_shift_of_all_cells_V": {"mean": -0.212, "standard_error": 0.063, "cells": 127, "mean_from_the_stack_with_no_layer": 0.057}, "r2SCAN": {"vacuum_step_hafnia_less_silica_eV": -1.48, "slab_gap_eV": 3.013, "highest_filled_state_shares": {"O": 0.94, "Si": 0.03, "Hf": 0.0, "Ti": 0.02, "Ho": 0.01}, "lowest_empty_state_shares": {"O": 0.19, "Si": 0.0, "Hf": 0.04, "Ti": 0.77, "Ho": 0.0}, "threshold_shift_V": 0.115, "largest_force_left_eV_per_angstrom": 0.07, "dopants": {"Ho": {"effective_coordination_number": 5.03, "oxygen_bond_angstrom": 2.23, "share_of_its_oxygens_on_Si": 0.45, "share_of_its_oxygens_on_Hf": 0.36}, "Ti": {"effective_coordination_number": 4.73, "oxygen_bond_angstrom": 1.91, "share_of_its_oxygens_on_Si": 0.3, "share_of_its_oxygens_on_Hf": 0.63}}, "Si_O_Si_bridges": 40, "oxygens_on_one_Si": 16, "O_O_bonds": 0}, "structure_from_the_learned_potentials": {"cell_angstrom": [10.5, 10.5, 29.0], "elements": "O O O O O Si Si O Si Si Si Si O O O O O O Si O O O Si O Si Si O Si Si O O O O O O Si O O O O Si O O O O Si Si Si O O O Si Si Si O O O O O O O Si O O O Si O O Si Si O O Hf O O O Hf Hf O O O O Hf O O Hf O O Hf O Hf O O O Hf O O O O O Hf Hf O O O O O O O Hf O O O O O O O Hf Hf Hf Hf O O O O O Hf O O Hf Hf O O Hf Hf O O Hf Hf O Hf Hf O O O O O O O O O O Ti O Ti O O Ti O O Ti Ho Ho O Ti O Ti", "tags": "00011101110100101100001110110011101000110001010010101100001001111000111112211211212111211122221112222112222221121112112221112222221211211211122111111111111111111111111", "positions_angstrom": [[0.65, 7.372, 8.679], [7.923, 1.244, 8.908], [8.606, 9.774, 5.895], [1.705, 2.577, 13.871], [2.877, 9.447, 10.731], [8.227, 6.44, 9.96], [7.054, 9.508, 6.337], [9.377, 5.29, 10.228], [8.128, 2.809, 9.231], [6.132, 6.947, 12.225], [3.577, 5.791, 7.27], [1.098, 0.322, 16.753], [9.646, 9.429, 8.202], [1.666, 3.479, 5.343], [9.024, 7.844, 10.195], [0.365, 2.667, 7.441], [10.45, 3.416, 12.18], [2.849, 6.124, 11.244], [6.63, 6.561, 7.073], [2.725, 1.775, 6.964], [2.504, 6.864, 6.671], [7.392, 6.573, 8.517], [0.667, 2.024, 12.705], [1.543, 1.241, 11.489], [9.032, 7.814, 15.229], [6.426, 0.661, 8.645], [5.538, 1.19, 10.005], [10.335, 4.012, 10.673], [10.016, 9.482, 6.634], [9.395, 3.806, 5.57], [9.561, 2.804, 9.931], [7.231, 6.397, 11.185], [5.774, 5.55, 12.985], [0.58, 0.2, 6.451], [2.702, 4.395, 15.924], [1.262, 1.297, 7.454], [8.175, 3.65, 7.883], [7.003, 2.709, 5.644], [6.591, 8.059, 13.325], [5.006, 7.654, 11.287], [0.353, 3.848, 6.294], [1.536, 0.612, 8.883], [5.041, 6.431, 7.361], [6.832, 3.423, 10.021], [3.737, 4.37, 6.524], [5.438, 2.767, 10.589], [5.783, 1.675, 5.953], [3.136, 2.977, 5.959], [3.753, 4.092, 13.533], [4.432, 2.27, 5.226], [10.128, 0.926, 13.207], [7.929, 3.869, 6.296], [2.863, 4.862, 10.199], [1.702, 0.019, 10.419], [6.676, 9.743, 7.91], [6.801, 7.912, 6.168], [5.627, 1.62, 7.587], [6.175, 0.134, 5.511], [4.426, 9.978, 14.728], [0.434, 5.36, 6.911], [0.163, 8.031, 6.218], [10.226, 8.524, 9.388], [0.343, 9.5, 10.564], [4.091, 3.707, 10.287], [5.594, 2.862, 12.216], [0.928, 6.899, 7.124], [2.892, 5.455, 8.701], [7.207, 5.324, 6.186], [5.356, 4.048, 13.336], [2.363, 4.01, 14.31], [1.383, 4.179, 10.234], [9.429, 9.434, 15.217], [8.419, 0.169, 16.472], [1.478, 0.034, 21.761], [10.223, 8.139, 23.771], [6.676, 3.851, 19.937], [10.22, 7.776, 18.413], [3.226, 1.451, 22.245], [9.37, 7.419, 13.731], [6.654, 6.324, 19.96], [6.727, 0.081, 23.716], [1.22, 5.154, 14.185], [10.224, 6.699, 22.248], [10.201, 1.169, 16.545], [10.343, 4.083, 19.759], [4.872, 4.946, 19.639], [4.974, 7.814, 21.958], [8.458, 1.088, 18.445], [1.515, 10.485, 19.644], [4.782, 6.299, 18.175], [4.975, 9.287, 23.346], [8.486, 5.285, 21.762], [3.225, 0.082, 23.718], [8.472, 7.811, 21.96], [8.428, 5.075, 19.666], [3.247, 1.001, 20.154], [6.758, 5.314, 16.892], [6.721, 8.14, 23.774], [4.975, 2.565, 21.954], [6.726, 5.33, 23.717], [4.975, 4.037, 23.345], [6.655, 2.383, 18.529], [7.504, 7.652, 15.822], [10.228, 5.33, 23.721], [3.225, 5.332, 23.719], [3.226, 8.141, 23.772], [8.486, 0.034, 21.762], [1.477, 5.284, 21.762], [10.227, 0.079, 23.719], [0.546, 5.323, 16.027], [8.422, 3.637, 18.09], [8.475, 2.562, 21.959], [1.443, 6.483, 18.094], [6.505, 8.996, 19.406], [8.6, 6.552, 18.305], [1.474, 7.812, 21.961], [6.646, 1.08, 20.163], [6.673, 7.21, 17.789], [3.224, 6.702, 22.247], [6.723, 6.701, 22.248], [1.475, 9.287, 23.347], [4.839, 3.425, 18.155], [3.304, 9.155, 19.029], [6.836, 10.224, 15.286], [4.98, 0.038, 21.761], [10.227, 2.89, 23.769], [8.476, 9.286, 23.347], [6.723, 2.891, 23.77], [1.478, 2.562, 21.957], [1.478, 4.036, 23.346], [10.178, 2.542, 18.442], [3.227, 2.89, 23.771], [1.658, 1.348, 17.996], [3.305, 7.58, 17.773], [6.724, 1.452, 22.246], [8.551, 9.116, 17.808], [5.176, 8.219, 16.706], [8.478, 4.036, 23.346], [8.246, 10.033, 19.705], [2.551, 7.755, 15.975], [4.922, 10.346, 19.568], [10.226, 1.449, 22.245], [4.976, 5.287, 21.76], [0.849, 3.748, 17.318], [10.132, 7.162, 16.295], [2.742, 4.068, 19.295], [6.138, 3.517, 14.666], [5.452, 0.778, 17.891], [1.745, 8.738, 13.087], [0.008, 1.332, 20.076], [10.32, 6.548, 20.131], [3.124, 6.395, 20.152], [7.584, 4.044, 16.029], [3.977, 7.802, 13.616], [2.795, 8.937, 14.606], [7.274, 2.127, 16.451], [10.144, 9.211, 19.892], [1.518, 5.332, 19.778], [3.44, 1.994, 16.303], [0.949, 9.5, 17.761], [3.293, 7.864, 11.848], [10.174, 9.291, 12.954], [5.316, 1.357, 15.57], [9.233, 4.563, 15.57], [2.917, 3.196, 17.398], [1.842, 10.395, 15.433], [5.834, 8.692, 14.897]]}, "structure_after_r2SCAN": {"cell_angstrom": [10.5, 10.5, 29.0], "elements": "O O O O O Si Si O Si Si Si Si O O O O O O Si O O O Si O Si Si O Si Si O O O O O O Si O O O O Si O O O O Si Si Si O O O Si Si Si O O O O O O O Si O O O Si O O Si Si O O Hf O O O Hf Hf O O O O Hf O O Hf O O Hf O Hf O O O Hf O O O O O Hf Hf O O O O O O O Hf O O O O O O O Hf Hf Hf Hf O O O O O Hf O O Hf Hf O O Hf Hf O O Hf Hf O Hf Hf O O O O O O O O O O Ti O Ti O O Ti O O Ti Ho Ho O Ti O Ti", "tags": "00011101110100101100001110110011101000110001010010101100001001111000111112211211212111211122221112222112222221121112112221112222221211211211122111111111111111111111111", "positions_angstrom": [[0.65, 7.372, 8.679], [7.923, 1.244, 8.908], [8.606, 9.774, 5.895], [1.51, 2.358, 13.831], [2.825, 9.332, 10.65], [8.228, 6.38, 9.942], [7.054, 9.508, 6.337], [9.399, 5.256, 10.205], [8.081, 2.804, 9.222], [5.985, 6.729, 12.049], [3.577, 5.791, 7.27], [0.616, -0.057, 16.426], [9.646, 9.429, 8.202], [1.666, 3.479, 5.343], [9.004, 7.802, 10.212], [0.365, 2.667, 7.441], [10.409, 3.291, 12.119], [2.689, 5.935, 11.228], [6.63, 6.561, 7.073], [2.725, 1.775, 6.964], [2.504, 6.864, 6.671], [7.392, 6.573, 8.517], [0.539, 1.836, 12.602], [1.554, 1.148, 11.46], [8.601, 7.478, 14.884], [6.426, 0.661, 8.645], [5.5, 1.091, 9.973], [10.313, 3.939, 10.637], [10.016, 9.482, 6.634], [9.395, 3.806, 5.57], [9.508, 2.76, 9.909], [7.179, 6.232, 11.108], [5.603, 5.343, 12.822], [0.58, 0.2, 6.451], [2.453, 4.139, 15.791], [1.262, 1.297, 7.454], [8.175, 3.65, 7.883], [7.003, 2.709, 5.644], [6.357, 7.905, 13.096], [4.852, 7.378, 11.079], [0.353, 3.848, 6.294], [1.536, 0.612, 8.883], [5.041, 6.431, 7.361], [6.755, 3.362, 9.999], [3.737, 4.37, 6.524], [5.356, 2.669, 10.507], [5.783, 1.675, 5.953], [3.136, 2.977, 5.959], [3.499, 3.956, 13.352], [4.432, 2.27, 5.226], [9.974, 0.708, 12.957], [7.929, 3.869, 6.296], [2.796, 4.732, 10.129], [1.677, -0.054, 10.382], [6.676, 9.743, 7.91], [6.801, 7.912, 6.168], [5.627, 1.62, 7.587], [6.175, 0.134, 5.511], [3.975, 9.709, 14.576], [0.434, 5.36, 6.911], [0.163, 8.031, 6.218], [10.191, 8.494, 9.373], [0.303, 9.47, 10.527], [4.029, 3.604, 10.173], [5.405, 2.679, 12.126], [0.928, 6.899, 7.124], [2.892, 5.455, 8.701], [7.207, 5.324, 6.186], [5.106, 3.872, 13.206], [2.138, 3.821, 14.176], [1.338, 4.027, 10.117], [8.978, 9.109, 14.909], [7.955, -0.205, 16.183], [1.016, -0.455, 21.417], [9.761, 7.65, 23.427], [6.258, 3.405, 19.619], [9.767, 7.37, 18.086], [2.764, 0.961, 21.9], [9.057, 7.142, 13.402], [6.213, 5.872, 19.665], [6.265, -0.408, 23.372], [0.988, 4.954, 14.028], [9.762, 6.21, 21.903], [9.739, 0.818, 16.224], [9.91, 3.642, 19.445], [4.452, 4.495, 19.308], [4.512, 7.324, 21.613], [8.028, 0.661, 18.166], [1.06, 10.04, 19.3], [4.376, 5.871, 17.875], [4.513, 8.798, 23.002], [8.024, 4.796, 21.417], [2.763, -0.408, 23.373], [8.01, 7.322, 21.615], [7.976, 4.649, 19.329], [2.793, 0.54, 19.808], [6.396, 4.911, 16.705], [6.259, 7.65, 23.43], [4.512, 2.076, 21.61], [6.264, 4.841, 23.372], [4.513, 3.547, 23.0], [6.233, 1.938, 18.225], [7.077, 7.268, 15.494], [9.766, 4.841, 23.377], [2.763, 4.842, 23.375], [2.764, 7.652, 23.428], [8.024, -0.456, 21.417], [1.015, 4.794, 21.418], [9.765, -0.41, 23.375], [0.182, 5.02, 15.805], [8.022, 3.204, 17.784], [8.013, 2.073, 21.615], [0.977, 6.048, 17.739], [6.025, 8.535, 19.065], [8.159, 6.181, 18.038], [1.012, 7.323, 21.616], [6.175, 0.607, 19.827], [6.245, 6.838, 17.476], [2.761, 6.212, 21.902], [6.26, 6.212, 21.903], [1.013, 8.797, 23.002], [4.43, 2.98, 17.853], [2.833, 8.711, 18.669], [6.381, 9.908, 15.019], [4.518, -0.451, 21.417], [9.765, 2.4, 23.424], [8.013, 8.796, 23.002], [6.261, 2.402, 23.426], [1.016, 2.073, 21.613], [1.015, 3.546, 23.002], [9.776, 2.12, 18.12], [2.765, 2.401, 23.426], [1.213, 0.929, 17.671], [2.882, 7.105, 17.476], [6.262, 0.963, 21.901], [8.068, 8.698, 17.486], [4.727, 7.811, 16.409], [8.016, 3.546, 23.002], [7.778, 9.577, 19.371], [2.106, 7.351, 15.687], [4.457, 9.9, 19.207], [9.764, 0.96, 21.9], [4.514, 4.797, 21.416], [0.477, 3.356, 17.022], [9.674, 6.822, 15.984], [2.337, 3.619, 19.021], [5.786, 3.273, 14.545], [5.014, 0.358, 17.55], [1.507, 8.364, 12.84], [-0.424, 0.888, 19.736], [9.903, 6.093, 19.794], [2.646, 5.97, 19.791], [7.257, 3.67, 15.83], [3.822, 7.586, 13.456], [2.432, 8.6, 14.411], [6.871, 1.727, 16.175], [9.679, 8.763, 19.578], [1.052, 4.871, 19.441], [3.002, 1.607, 16.012], [0.435, 9.125, 17.423], [3.157, 7.679, 11.672], [9.961, 9.048, 12.773], [4.906, 1.054, 15.293], [8.882, 4.222, 15.336], [2.51, 2.794, 17.132], [1.325, 10.006, 15.087], [5.388, 8.364, 14.62]]}, "notes_on_the_results": {"known_limit": "Where our DFT code holds a lanthanide's 4f shell in the core, it uses pslibrary's PAW files with an added f projector. That projector was set by agreement with VASP, so a repeat in VASP isn't wholly independent. "}, "run_times": ["melt and quench of 2 cells with the learned potential PET-MAD, 64 runs (167 atoms): 1,998 to 6,622 s each on 4 vCPUs (AMD EPYC, Intel Xeon).", "r²SCAN relaxation in our DFT code, 128 runs (167 atoms): 124 to 1,223 s each on 16 vCPUs (AMD EPYC, Intel Xeon).", "HSE06 single point in our DFT code, 4 runs (167 atoms): 518 to 1,206 s each on 16 vCPUs (AMD EPYC, Intel Xeon)."]}